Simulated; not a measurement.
{"formula": "SmMn2Si2", "space_group": "I4/mmm", "property": "optical response and colour of a metal", "method": {"name": "r²SCAN", "program": "our DFT code", "known_error": "In our tests on 21 metals, its reflectance near 633 nm missed the measured one by 4 percentage points in the median, but by 19 to 28 in copper, TiN and AuAl₂, and in an earlier test by 38 in VN."}, "notes": ["The spectrum is that of independent particles, without local fields or spin–orbit coupling. The free electrons' damping isn't calculated, but taken as 0.1 eV. The transitions between bands are smeared by 0.1 eV, and their lifetimes, which would smooth peaks and dips, are left out.", "A reflectance is a flat surface's at normal incidence, and the colour is that of its mirror reflection in daylight. They and ε are means over polarisations. The film is free-standing and has that mean ε, and the sunlight is AM1.5G. The sphere is far smaller than the wavelength, and a value for a range is a mean over photon energy. The dip is the lowest clear local minimum from 390 to 750 nm, and its place is only rough.", "These are the figures of the magnetic order that is given, and can change much with that order. The plasma energy and colour can be far off if the moments are false. The 4f electrons of Sm are held in the core, so every transition from or to them is missing.", "The lowest plasmon is taken as the first energy at which ε₁ rises through zero with an ε₂ under 2, or under 5 if that zero is sharp. The strongest peak of energy loss can lie far higher. Over 8 eV ε₁ often grazes zero, so the plasmon can be many eV wide, and another zero could have counted. Its energy hasn't been tested against measurement.", "The remaining notes are on the crystal's structure and ground state.", "Sm is calculated as trivalent, with its 4f electrons held in the core, so their moment and levels are left out. Its PAW file is pslibrary's, regenerated with an added f projector that was set by agreement with VASP.", "r²SCAN can give a metal moments that are too large, or that the real one lacks, and can choose the wrong order.", "r²SCAN's large moments on Mn made several metals' volumes over 5% too large in our tests."], "values": {"unscreened_plasma_energy_of_free_electrons_eV": 2.43, "least_unscreened_plasma_energy_over_polarisations_eV": 2.16, "polarisation_of_plasmon_and_onset": "along c", "lowest_plasmon_eV": 15.78, "interband_onset_eV": null, "reflectance_percent": {"450 nm": 47, "550 nm": 50, "633 nm": 45, "650 nm": 45}, "permittivity_at_633_nm": {"ε1": 13, "ε2": 17}, "dip_in_reflectance": {"wavelength_nm": 410, "reflectance_percent": 43}, "interband_ε2": {"0.5 eV": 20, "0.75 eV": 23, "1 eV": 19, "1.25 eV": 20, "1.5 eV": 18, "2 eV": 17, "3 eV": 13, "5 eV": 10}, "colour_CIELAB": {"L*": 76, "a*": -4, "b*": 2, "C*": 5}, "sunlight_absorbed_by_an_opaque_piece_percent": 52, "daylight_through_a_10_nm_film_percent": 21, "width_of_hyperbolic_range_eV": 0.0, "absorption_of_a_small_sphere_in_water_um2_per_um3": {"400 to 700 nm": 12, "700 to 1350 nm": 4.7}, "mean_interband_ε2_from_800_to_2500_nm": 21}, "structure": {"cell": {"a": 4.08, "c": 10.419}, "sites": [["Sm", "2a", 0, 0, 0], ["Mn", "4d", 0, 0.5, 0.25], ["Si", "4e", 0, 0, 0.3836]], "relaxed_in": "r²SCAN", "starting_structure": "a calculated one from the Materials Project"}, "ground_state": {"method": "r²SCAN", "program": "our DFT code", "energy_above_hull_meV_per_atom": 0, "magnetic_order_without_4f_moments": "antiferromagnetic"}, "notes_on_the_results": {"notes": ["The free electrons' plasma energy is 2.43 eV (2.2 across c and 2.9 along c). The plasmon is given for light polarised along c, where the crystal conducts best. That polarisation's ε₁ first rises through zero at 0.47 eV, but with an ε₂ of 23 that is too damped to count as a plasmon. The lowest zero that is sharp, or has little loss, is the plasmon at 15.78 eV.", "Up to 8 eV, the mean ε₂ of the transitions between bands has local peaks of 27 at 0.6 eV and 22 at 2.2 eV. For light polarised along c, the ε₂ of the transitions between bands is already over 1 at 0.3 eV, the lowest energy that is looked at, so no onset is given. A clear window, in which it stays under 1 just above the plasmon, is looked for only where the plasmon lies under 5 eV.", "At 633 nm, depending on the polarisation, it reflects 43% across c and 50% along c, a contrast of 7 points.", "The absorption of a small sphere of it in water has no strong, clear peak between 0.5 and 5 eV, but rises to 41 μm² per μm³ by 5 eV. The sphere's plasmon needs ε₁ near −3.5 and a small ε₂.", "From 3.20 eV to 4.43 eV, ε₁ is negative for one polarisation and positive for another, and that is the widest of several such stretches. But to count as hyperbolic it has to be larger in size than ε₂ in both, and no such range is 0.05 eV wide. Within that stretch it comes nearest at 4.00 eV, where ε is 3.3 + 10i across c and −3.9 + 12i along c."]}, "run_times": {"this_property": ["Our DFT code, r²SCAN single point with independent-particle optics (5 atoms, 972 k-points, 42 empty bands, spin-polarised): 13 min on 4 vCPUs (AMD EPYC)."]}}